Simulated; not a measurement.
{"material": "amorphous InGaZnO₄", "defect": "C in place of O", "method": "These results are calculated by density functional theory, in the hybrid HSE06 unless a key names another functional. The film is modelled by 6 periodic cells, with no surface, which were chosen from 8 for a low energy and a wide gap. First the learned potential PET-MAD-S 1.6 quenched them from the melt at about 60 K/ps, with springs to keep hot anions from pairing. r²SCAN then aged each by keeping whichever of over 100 local disturbances lowered it, and r²SCAN+rVV10 relaxed it to zero stress. Plain r²SCAN then relaxed its atoms once more. Each site is a random O atom of a cell. The film only relaxes about the defect, and isn't melted or annealed with it, so an impurity that was there during growth may be bonded otherwise. Our plane-wave PAW DFT code relaxed each charge at fixed volume and spin, first in r²SCAN (500 eV) from distorted starts and from the neighbouring charges' structures, and then in HSE06 (450 eV) from the best of those, at the k-point (¼, ¼, ¼), with Γ too for the band edges. Spin–orbit coupling and zero-point motion are left out. Charged cells have Kumagai and Oba's correction, and vertical levels that of Gake et al., both in our own code, with the film's dielectric constants from perturbation theory in r²SCAN, at Γ in one to three of its cells.", "known_error": "In our tests, mostly on vacancies, H and main-group guests in oxides and nitrides, a site's thermodynamic level in HSE06 moved by 0.05 eV in VASP at the same structures (root mean square), by 0.2 in a cell four times as large, and by 0.2 with 60% more starts, which moved a mean of six sites by 0.1. Most hardly moved, and a few by 1 eV or more. Those starts moved HSE06's vertical levels by 0.4 eV, and formation energies in both HSE06 and r²SCAN by 0.2, apart from two sites in Si₃N₄. Where we compared them, HSE06's gaps of such cells lay from about 1.5 eV under measured ones (SiO₂ and AlN) to about 1 over (Nb₂O₅), so whether a level near an edge is in a real film's gap isn't settled.", "check_against_measurements": "In HSE06, eleven vertical levels in amorphous oxides were 0.9 eV from measured absorption, photoemission and detrapping energies (root mean square), which misses our bar of 0.6, though an absorption also has the attraction that these leave out. The error in a change was 1.2 eV, against 2.1 for predicting none. HSE06's thermodynamic levels in two silicate glasses failed against redox potentials in melts: under 80% of pairs were in order, and changes were worse than predicting none. A melt compensates each charge and these cells don't, and the errors follow the defect's charge, by about 1 eV for each unit.", "definitions": "A level is the Fermi level at which two relaxed charges are equal in energy, whatever barrier lies between them. A vertical level keeps the atoms of its first charge, and has no attraction between electron and hole. Each method's edges are its own highest filled and lowest empty levels of the same cell with nothing added. They can be tail states, and they and the film's own traps can lie on the miscoordinated atoms that a fast quench leaves. U is the level at which a charge gains an electron less that at which it loses one. It is given only at sites where every carrier is on or beside the defect, so its mean needn't be the difference of the mean levels. A carrier counts as spread if under about half of it lies in a sphere of 15 atoms' volume. So small a cell can't hold a shallow, hydrogen-like state. A state with no unpaired electron is spin-restricted. Each method has its own state of each charge, which is the lowest that it found, except that one with a spread carrier has to be 0.7 eV lower to count, and one with a carrier trapped elsewhere 0.5 eV. Charges that weren't tried can be lower, as the film itself can trap further carriers. A bond is any contact within 0.45 Å of the covalent radii's sum that no third atom bridges at over 80°. Formation energies have the Fermi level at the method's own valence edge, and exchange atoms with graphite and O₂ molecules. They leave out what the glass itself gained, where undoing the defect shows a gain. An atom's spin or share is that in its Voronoi cell.", "charges_tried": ["+2", "+1", "0", "−1", "−2"], "site": "1 of 6", "place_angstrom": [10.08, 5.34, 3.38], "bonds_of_the_O_that_was_there_in_r2scan": "Ga at 1.81, Zn at 1.97, In at 2.03 Å", "the_host_cells_atoms_by_number_of_bonds_in_r2scan": {"Ga": {"4": 6, "5": 8, "6": 1}, "In": {"5": 6, "6": 9}, "O": {"2": 1, "3": 20, "4": 38, "5": 1}, "Zn": {"4": 11, "5": 3, "6": 1}}, "structure_before_relaxing_made_from_the_r2scan_host": {"lattice_angstrom": [[10.942, -0.154, -0.306], [-0.154, 10.827, 0.158], [-0.302, 0.157, 10.75]], "positions_angstrom": {"Ga1": [3.92, 10.62, 8.98], "Ga2": [4.67, 2.75, 1.48], "Ga3": [8.18, 0.43, 5.32], "Ga4": [5.01, 9.77, 6.33], "Ga5": [0.41, 10.18, 9.8], "Ga6": [4.98, 7.7, 8.51], "Ga7": [7.88, 6.59, 10.1], "Ga8": [2.89, 10.76, 1.01], "Ga9": [5.82, 5.01, 3.67], "Ga10": [0.45, 5.38, 10.34], "Ga11": [8.26, 3.6, 6.56], "Ga12": [8.92, 6.56, 2.73], "Ga13": [6.26, 7.88, 3.9], "Ga14": [7.44, 6.81, 6.64], "Ga15": [8.37, 9.06, 1.46], "In16": [-0.2, 1.94, 5.29], "In17": [5.55, 2.37, 5.08], "In18": [5.66, 10.84, 2.97], "In19": [5.35, 5.43, 0.11], "In20": [1.69, 7.91, 7.05], "In21": [1.86, 0.28, 6.72], "In22": [2.35, 1.67, 3.27], "In23": [3.07, 6.03, 2.58], "In24": [0.12, 4.09, 2.6], "In25": [2.75, 7.51, -0.29], "In26": [2.45, 4.02, 5.53], "In27": [0.57, 8.9, 2.4], "In28": [7.82, 9.44, 8.82], "In29": [8.68, 3.73, 10.2], "In30": [10.15, 1.23, 0.97], "O31": [9.84, 9.07, 9.24], "O32": [4.79, 6.64, 4.02], "O33": [7.09, 9.92, 10.76], "O34": [3.82, 6.34, 9.24], "O35": [3.52, 3.52, 7.54], "O36": [9.29, 3.31, 8.1], "O37": [1.39, 9.42, 11.23], "O38": [9.79, 8.13, 3.26], "O39": [4.58, 4.26, 5.17], "O40": [9.6, 5.67, 9.81], "O41": [1.33, 4.12, 9.21], "O42": [6.87, 3.57, 4.03], "O43": [8.33, 0.29, 7.45], "O44": [0.33, 1.56, 7.42], "O45": [2.93, 1.9, 1.26], "O46": [1.66, 6.07, 0.93], "O47": [4.3, 7.04, 1.15], "O48": [4.81, 9.42, 4.46], "O49": [6.53, 3.07, 7.01], "O50": [3.78, 11.0, 7.17], "O51": [2.11, 4.25, 3.4], "O52": [8.77, 2.26, 5.42], "O53": [2.21, -0.34, 2.62], "O54": [9.93, 10.03, 1.48], "O55": [2.04, 1.89, 5.3], "O56": [8.43, 5.36, 6.09], "O57": [6.29, 0.52, 5.81], "O58": [7.02, 4.96, 10.36], "O59": [2.82, 0.84, 9.75], "O60": [5.72, 6.28, 7.21], "O61": [6.14, 7.41, 10.08], "O62": [4.22, 3.69, 10.53], "O63": [6.76, 8.94, 2.45], "O64": [2.45, 5.96, 6.43], "O65": [1.06, 6.87, 9.0], "O66": [7.18, 8.17, 5.47], "O67": [4.83, 4.52, 2.15], "O68": [5.95, 9.24, 7.88], "O69": [6.26, 1.79, 1.43], "O70": [7.18, 6.3, 3.23], "O71": [4.48, 1.68, 3.42], "O72": [1.47, 9.47, 5.53], "O73": [0.13, 1.08, 10.25], "O74": [8.47, 7.42, 11.72], "O75": [7.66, 0.65, 3.5], "O76": [-0.36, 7.47, 6.56], "O77": [9.75, 10.63, 5.23], "O78": [3.97, 8.96, 9.68], "O79": [1.44, 9.65, 8.36], "O80": [11.18, 1.84, 2.84], "O81": [5.44, 1.08, 9.13], "O82": [4.58, 10.18, 1.33], "O83": [0.31, 4.06, 5.92], "O84": [2.0, 7.68, 3.3], "O85": [8.15, 7.33, 8.29], "O86": [9.11, 3.06, 1.6], "O87": [3.84, 8.24, 6.88], "O88": [8.72, 1.49, -0.64], "O89": [0.32, 3.55, 0.58], "Zn90": [0.23, 3.51, 7.78], "Zn91": [1.79, 2.4, -0.31], "Zn92": [9.68, 1.3, 8.42], "Zn93": [5.19, 4.44, 7.19], "Zn94": [7.72, 2.47, 2.73], "Zn95": [6.65, 0.99, 10.67], "Zn96": [2.66, 5.19, 8.29], "Zn97": [6.65, 1.21, 7.69], "Zn98": [10.31, 8.85, 5.02], "Zn99": [5.57, 8.6, 0.63], "Zn100": [10.29, 5.62, 5.32], "Zn101": [4.0, 2.49, 9.1], "Zn102": [2.89, 9.17, 4.14], "Zn103": [4.2, 6.64, 5.83], "Zn104": [10.15, 7.34, 8.29], "C105": [10.08, 5.34, 3.38]}}, "gap_in_hse06_ev": 2.77, "gap_in_r2scan_ev": 1.57, "levels": [{"charges": "+2/+1", "above_valence_edge_in_hse06_ev": 2.75, "below_conduction_edge_in_hse06_ev": 0.02, "above_valence_edge_in_r2scan_ev": 1.69}, {"charges": "+1/0", "above_valence_edge_in_hse06_ev": 2.69, "below_conduction_edge_in_hse06_ev": 0.08, "above_valence_edge_in_r2scan_ev": 1.79}, {"charges": "0/−1", "above_valence_edge_in_hse06_ev": 3.72, "below_conduction_edge_in_hse06_ev": -0.95, "above_valence_edge_in_r2scan_ev": 2.6, "notes_on_hse06": ["Here it lies above the conduction edge, so charge −1 is at best metastable."]}, {"charges": "−1/−2", "above_valence_edge_in_hse06_ev": 3.44, "below_conduction_edge_in_hse06_ev": -0.67, "above_valence_edge_in_r2scan_ev": 2.64, "notes_on_hse06": ["Here it lies above the conduction edge, so charge −2 is at best metastable."]}, {"charges": "+2/0", "above_valence_edge_in_hse06_ev": 2.72, "below_conduction_edge_in_hse06_ev": 0.05, "above_valence_edge_in_r2scan_ev": 1.74}, {"charges": "0/−2", "above_valence_edge_in_hse06_ev": 3.58, "below_conduction_edge_in_hse06_ev": -0.81, "above_valence_edge_in_r2scan_ev": 2.62, "notes_on_hse06": ["Here it lies above the conduction edge, so charge −2 is at best metastable."]}], "vertical_levels": [{"from_charge": "+1", "to_charge": "+2", "above_valence_edge_in_hse06_ev": 1.29, "below_conduction_edge_in_hse06_ev": 1.48}, {"from_charge": "0", "to_charge": "+1", "above_valence_edge_in_hse06_ev": 1.67, "below_conduction_edge_in_hse06_ev": 1.1}, {"from_charge": "−1", "to_charge": "0", "above_valence_edge_in_hse06_ev": 1.25, "below_conduction_edge_in_hse06_ev": 1.52}, {"from_charge": "−2", "to_charge": "−1", "above_valence_edge_in_hse06_ev": 1.26, "below_conduction_edge_in_hse06_ev": 1.51}], "u_by_charge_in_hse06_ev": {"+1": -0.06, "0": 1.02, "−1": -0.28}, "states_in_hse06": [{"charge": "+2", "unpaired_electrons": 0, "carriers": "on or beside the defect", "lowest_of_the_charges_tried_at_fermi_levels": "below 2.72 eV", "formation_energy_in_r2scan_ev": 2.33, "correction_included_in_hse06_ev": 0.35, "bonds_of_the_added_C": "O at 1.26, Ga at 2.00, Zn at 2.00 Å", "new_bonds_between_anions": ["O38–C105 at 1.26 Å"], "other_minima": [{"uncorrected_energy_over_this_in_hse06_ev": -0.05, "unpaired_electrons": 0, "carriers": "some spread over the cell"}, {"uncorrected_energy_over_this_in_hse06_ev": 0.34, "unpaired_electrons": 2}], "unpaired_electrons_tried_in_either_method": [0, 2], "starts": {"HSE06": 3, "r²SCAN": 13}, "largest_force_ev_per_angstrom": 0.019, "relaxed_positions_of_atoms_that_moved_over_0.15_angstrom": {"Ga2": [4.52, 2.83, 1.28], "Ga3": [8.19, 0.49, 5.04], "Ga9": [5.66, 4.89, 3.59], "Ga11": [8.26, 3.5, 6.7], "Ga12": [8.61, 5.93, 2.32], "Ga13": [6.24, 7.72, 3.77], "Ga15": [8.32, 8.95, 1.37], "In24": [0.3, 4.17, 2.43], "In25": [2.89, 7.62, -0.37], "In27": [0.67, 8.87, 2.29], "In29": [8.75, 3.74, 10.34], "In30": [10.32, 1.02, 1.09], "O36": [9.23, 3.12, 8.28], "O38": [10.16, 7.85, 3.59], "O42": [6.81, 3.49, 3.82], "O43": [8.34, 0.3, 7.7], "O46": [1.3, 5.74, 1.26], "O51": [2.05, 4.33, 3.53], "O54": [9.92, 9.83, 1.68], "O56": [8.48, 5.24, 6.28], "O57": [6.43, 0.44, 5.73], "O62": [4.16, 3.8, 10.38], "O65": [1.1, 6.93, 9.22], "O66": [7.3, 7.87, 5.24], "O67": [4.6, 4.5, 2.09], "O68": [6.06, 9.14, 7.73], "O69": [5.99, 1.79, 1.44], "O70": [6.86, 6.13, 2.81], "O71": [4.37, 1.36, 3.7], "O73": [0.04, 0.91, 10.24], "O75": [7.67, 0.7, 3.28], "O76": [-0.26, 7.57, 6.77], "O86": [9.17, 4.21, 1.9], "O88": [8.5, 1.81, 0.53], "O89": [0.11, 3.16, 0.6], "Zn92": [9.85, 1.18, 8.32], "Zn94": [7.69, 2.52, 2.38], "Zn98": [10.48, 8.97, 5.28], "C105": [9.83, 6.64, 3.73]}}, {"charge": "+1", "unpaired_electrons": 1, "carriers": "on or beside the defect", "formation_energy_in_r2scan_ev": 4.02, "correction_included_in_hse06_ev": 0.08, "bonds_of_the_added_C": "O at 1.34, Ga at 1.98, Zn at 1.99, In at 2.56 Å", "new_bonds_between_anions": ["O38–C105 at 1.34 Å"], "atoms_with_most_spin": [{"atom": "C105", "spin": 0.43}, {"atom": "O38", "spin": 0.17, "from_the_added_atom_angstrom": 1.3, "bonds": "C at 1.34, Zn at 2.10, In at 2.17 Å"}, {"atom": "In24", "spin": 0.15, "from_the_added_atom_angstrom": 2.6, "bonds": "O at 2.10, O at 2.11, O at 2.21, O at 2.26, C at 2.56 Å"}], "unpaired_electrons_tried_in_either_method": [1, 3], "starts": {"HSE06": 1, "r²SCAN": 14}, "largest_force_ev_per_angstrom": 0.036, "relaxed_positions_of_atoms_that_moved_over_0.15_angstrom": {"Ga2": [4.59, 2.8, 1.33], "Ga3": [8.18, 0.47, 5.03], "Ga9": [5.69, 4.88, 3.66], "Ga11": [8.24, 3.49, 6.7], "Ga12": [8.62, 5.82, 2.3], "Ga13": [6.29, 7.72, 3.8], "Ga15": [8.31, 8.87, 1.38], "In24": [0.11, 4.34, 2.7], "In27": [0.74, 8.68, 2.23], "In29": [8.78, 3.77, 10.36], "In30": [10.26, 0.87, 1.22], "O36": [9.25, 3.16, 8.27], "O38": [10.41, 7.58, 3.41], "O43": [8.34, 0.33, 7.75], "O46": [1.59, 6.22, 1.0], "O53": [2.09, -0.28, 2.54], "O54": [9.93, 9.69, 1.74], "O56": [8.46, 5.24, 6.27], "O57": [6.43, 0.45, 5.73], "O66": [7.28, 7.96, 5.3], "O67": [4.68, 4.48, 2.13], "O70": [6.95, 6.11, 2.96], "O71": [4.39, 1.44, 3.61], "O74": [8.41, 7.28, 11.66], "O75": [7.73, 0.7, 3.25], "O80": [11.05, 1.97, 2.83], "O84": [2.22, 7.74, 3.26], "O86": [8.91, 4.01, 1.88], "O88": [8.7, 1.67, 0.2], "O89": [0.23, 3.67, 0.7], "Zn91": [1.65, 2.45, -0.19], "Zn92": [9.81, 1.22, 8.45], "Zn94": [7.67, 2.57, 2.52], "Zn98": [10.45, 8.86, 5.07], "C105": [10.11, 6.28, 3.53]}}, {"charge": "0", "unpaired_electrons": 0, "carriers": "on or beside the defect", "lowest_of_the_charges_tried_at_fermi_levels": "above 2.72 eV", "formation_energy_in_r2scan_ev": 5.81, "bonds_of_the_added_C": "O at 1.43, Ga at 1.92, Zn at 1.97, In at 2.29 Å", "new_bonds_between_anions": ["O38–C105 at 1.43 Å"], "unpaired_electrons_tried_in_either_method": [0, 2], "starts": {"HSE06": 1, "r²SCAN": 18}, "largest_force_ev_per_angstrom": 0.023, "relaxed_positions_of_atoms_that_moved_over_0.15_angstrom": {"Ga2": [4.61, 2.81, 1.31], "Ga3": [8.19, 0.47, 5.04], "Ga9": [5.68, 4.89, 3.68], "Ga11": [8.25, 3.49, 6.72], "Ga12": [8.58, 5.83, 2.37], "Ga13": [6.25, 7.74, 3.8], "Ga15": [8.32, 8.88, 1.39], "In24": [0.18, 4.55, 2.71], "In27": [0.73, 8.71, 2.27], "In29": [8.76, 3.8, 10.4], "In30": [10.25, 0.92, 1.24], "O36": [9.26, 3.18, 8.28], "O38": [10.45, 7.58, 3.35], "O43": [8.34, 0.33, 7.76], "O53": [2.08, -0.23, 2.54], "O54": [9.91, 9.74, 1.73], "O56": [8.45, 5.23, 6.27], "O57": [6.43, 0.45, 5.73], "O58": [7.01, 4.93, 10.15], "O66": [7.26, 7.96, 5.3], "O70": [6.88, 6.14, 2.93], "O71": [4.4, 1.46, 3.6], "O74": [8.36, 7.28, 11.66], "O75": [7.73, 0.74, 3.26], "O80": [11.05, 2.01, 2.84], "O84": [2.3, 7.78, 3.19], "O86": [8.79, 4.03, 1.81], "O88": [8.73, 1.65, 0.11], "O89": [0.23, 3.69, 0.73], "Zn91": [1.63, 2.47, -0.17], "Zn94": [7.66, 2.61, 2.53], "Zn102": [2.91, 9.32, 4.11], "C105": [10.14, 6.19, 3.43]}}, {"charge": "−1", "unpaired_electrons": 1, "carriers": "on or beside the defect", "formation_energy_in_r2scan_ev": 8.41, "correction_included_in_hse06_ev": 0.12, "bonds_of_the_added_C": "Ga at 1.86, Zn at 1.94, In at 2.04 Å", "atoms_with_most_spin": [{"atom": "C105", "spin": 0.84}], "unpaired_electrons_tried_in_either_method": [1], "starts": {"HSE06": 2, "r²SCAN": 18}, "largest_force_ev_per_angstrom": 0.015, "relaxed_positions_of_atoms_that_moved_over_0.15_angstrom": {"Ga12": [8.88, 6.49, 2.6], "O38": [9.58, 8.23, 3.12], "O66": [7.49, 8.08, 5.36], "O72": [1.62, 9.49, 5.5], "Zn98": [9.59, 8.67, 5.04]}}, {"charge": "−2", "unpaired_electrons": 0, "formation_energy_in_r2scan_ev": 11.05, "correction_included_in_hse06_ev": 0.44, "bonds_of_the_added_C": "Ga at 1.88, Zn at 1.98, In at 2.05, In at 2.17 Å", "unpaired_electrons_tried_in_either_method": [0], "starts": {"HSE06": 1, "r²SCAN": 9}, "largest_force_ev_per_angstrom": 0.035, "relaxed_positions_of_atoms_that_moved_over_0.15_angstrom": {"Ga12": [8.71, 6.42, 2.74], "Ga15": [8.44, 9.03, 1.63], "In27": [0.32, 7.48, 2.55], "O38": [9.4, 8.2, 3.25], "O46": [1.57, 6.24, 0.98], "O51": [2.23, 4.15, 3.39], "O53": [2.41, -0.18, 2.65], "O70": [6.97, 6.3, 3.12], "O84": [2.17, 7.59, 3.36], "O86": [9.1, 2.88, 1.55], "Zn100": [10.33, 5.67, 5.18], "Zn102": [2.75, 9.28, 4.04], "C105": [10.34, 5.61, 3.19]}}]}